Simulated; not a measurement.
{"formula": "NbFeSb", "space_group": "F-43m", "property": "sound speeds, the Debye temperature, and rough estimates of the thermal conductivity", "method": {"name": "Christoffel's equation for sound, starting from the crystal as relaxed in OFR2", "program": "VASP 6.6.1", "run_in": "OFR2", "by_quantity": ["Debye temperature, longitudinal speed of sound, transverse speed of sound: OFR2, from the elastic constants"], "in_general": "The elastic constants, from strained cells in the ground state's own method, give the speeds and the Debye temperature. Cahill's model gives the conductivity of a glass, and Slack's formula a rough one for the crystal, with no scattering calculated and the anharmonicity guessed from Poisson's ratio. In our test on 51 measured crystals, with r²SCAN's elastic constants, Slack's was typically off by a factor of 2.6, either way. The ground state's own program gives the stresses. Our own scripts fit the elastic constants to them, and apply the published formulas."}, "values": {"longitudinal_sound_speed_of_a_polycrystal_in_km/s": 5.84, "shear_sound_speed_of_a_polycrystal_in_km/s": 3.17, "Debye_mean_of_the_sound_speeds_in_km/s": 3.52, "highest_sound_speed_in_any_direction_in_km/s": 6.23, "lowest_sound_speed_in_any_direction_in_km/s": 2.87, "acoustic_impedance_of_a_polycrystal_in_MRayl": 50.9, "Debye_temperature_from_the_elastic_constants_in_K": 406, "least_lattice_thermal_conductivity_at_300_K_by_Cahill's_model_in_W/(m_K)": 0.9, "lattice_thermal_conductivity_at_300_K_by_Slack's_formula_in_W/(m_K)": 26.3}, "structure": {"cell": {"a": 5.908}, "sites": [["Nb", "4a", 0, 0, 0], ["Fe", "4c", 0.25, 0.25, 0.25], ["Sb", "4b", 0.5, 0.5, 0.5]], "relaxed_in": "OFR2", "starting_structure": "a calculated one from the Materials Project"}, "notes_on_the_results": {"notes": ["Sound, from the elastic constants by VASP's OFR2: in a polycrystal 5.84 km/s lengthwise and 3.17 in shear, from a bulk modulus of 181 GPa, a shear modulus of 87.5 GPa and a density of 8.72 g/cm³. Its acoustic impedance is 50.9 MRayl.", "The three waves' speeds in km/s are 6.23, 2.87 and 2.87 along a. Over all directions they range from 2.87 to 6.23.", "Debye temperature: 406 K, from a mean speed of 3.52 km/s, which is over the single crystal's directions and weights the slowest waves most.", "Cahill's model gives 0.90 W/(m K) at 300 K for the conductivity that its lattice would have as a glass, which is roughly the least that it could have.", "Slack's formula gives 26 W/(m K) at 300 K, for 3 atoms in the primitive cell and a Grüneisen parameter of 1.72, which is only guessed from Poisson's ratio, 0.29. No scattering of phonons was calculated."]}, "run_times": {"this_calculation": ["The learned potential PET-OMat, finite-difference Hessian to precondition DFT's relaxation, 2 runs (3 atoms): 9 to 11 s each on 4 vCPUs (AMD EPYC).", "VASP, OFR2 relaxation in a fixed cell for the elastic constants, 2 runs (3 atoms, 1,024 k-points, 3 steps): 12 min each on 16 vCPUs (Intel Xeon).", "Together these used 6.3 vCPU-hours."]}}